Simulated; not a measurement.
{"series": "H on the dangling bonds in a stack of SiO₂ on the polar faces of Al₀.₂₅Ga₀.₇₅N", "what_changes": "the site", "about": "These values are gathered from the members' own records, and the series may have further members that aren't given here. A pair of members is compared in the methods that have both. The methods disagree on it if two put it in opposite orders, each by more than any stated margin, and it's otherwise too close to tell if one is within that margin. Signs are counted likewise. A percentage is null where the mean size is within the margin. Agreement between methods doesn't show that they're right.", "quantities": [{"quantity": "the binding energy against the free atoms or radicals, in eV, with the Fermi level at mid-gap in Al₀.₂₅Ga₀.₇₅N", "methods_and_checks": ["Plane-wave PAW DFT, with waves that fade out about a cutoff of 510 eV and end at 561, the one k-point (¼, ¼, ¼) and 0.01 eV of Gaussian smearing. The meta-GGA r²SCAN and the screened hybrid HSE06 each relaxed all the atoms, at a fixed lattice. The learned potential PET-MAD proposed the forms. Each defect is in its lowest held charge, and a group such as OH is whole unless a note says otherwise. A layer's band edges are calculated apart, in the same functional on a k-mesh, and lined up by the potential at its inner atoms. They are the bulk material's, and lack a thin layer's confinement, though a monolayer's are those of the lone sheet. A crystal's have r²SCAN's shift from spin–orbit coupling, which nothing else has, and a glass's lie in the tails of its bands. Against 10 measured activation energies of H₂'s reaction with dangling bonds and of the H's loss, with zero-point terms, HSE06 was 0.35 eV off on average (16% of their size). That missed our marks, but beat predicting no change between like cases. The others' mean misses were: HISS 0.36 eV (17%), r²SCAN 0.39 eV (18%). At the Si and Ge of a channel, its barriers counted from H₂ in the gas were on average 0.33 eV too low (21%), and its energies to free an H atom 0.48 eV too high (18%). Some of the measured barriers count from H₂ dissolved in the oxide, which could move that first error by 0.1 eV (6%) either way. Those are all in Si, SiGe, SiC or SiO₂, and no other material's, passivant's or step's energy was checked. r²SCAN's anharmonic X–H stretches were on average 2.6% from 12 measured ones, some of them on free surfaces. That failed our check, as it did no better between like cases than predicting no change. Against 10 measured levels of dangling bonds at Si and SiC under SiO₂, HSE06 was 0.58 eV off on average (28% of the gap). That failed our check, as it did no better between like cases than predicting no change. On Si its +1/0 levels were on average 0.31 eV too low (28%), and its 0/−1 levels 0.13 eV too high (12%). On SiC those of a C adatom over a second-layer C, which may not be the measured centre, were 2.01 eV too high (62%). On the hollow site, which was tried afterwards, its +1/0 level was 0.43 eV too low (13%), and its 0/−1 level 0.92 eV too high (28%). Against 46 measured levels of main-group defects in bulk crystals, placed in the middle of such stacks' channels, HSE06 gave a value for 43, and was 0.13 eV off on average (7% of the gap). That missed our marks, but beat predicting no change between like cases. Against 24 measured levels of transition metals placed likewise, HSE06 was 0.18 eV off on average (13% of the gap). That passed our check. Against 9 measured levels in insulators, which are less surely assigned, HSE06 gave a value for 7, and was 0.54 eV off on average (8% of the insulator's calculated gap), mostly too low. That missed our marks, but beat predicting no change between like cases. Against 36 measured valence offsets at insulators, HSE06 was 0.73 eV off on average (36% of their size), mostly too low. That missed our marks, but beat predicting no change between like cases. HSE06's isotropic hyperfine couplings were a median of 22% from 9 measured ones. That missed our marks, but beat predicting no change between like cases. For SiO₂ on the polar faces of Al₀.₂₅Ga₀.₇₅N, the HSE06 barrier for holes from Al₀.₂₅Ga₀.₇₅N into amorphous SiO₂, at its (0001) face, is 2.27 eV (70%) under one laboratory's measurement."], "members": [{"member": "a dangling bond on Ga, backed by three N, at H155, 0.5 Å into the Al₀.₂₅Ga₀.₇₅N from interface 1, the metal face, (0001), of Al₀.₂₅Ga₀.₇₅N under SiO₂", "note": "At mid-gap HSE06 has the charge +1 when bare, and +2 with the passivant. In HSE06's charge +2 the passivant has left the defect's own atoms, and bonds to N135. With the passivant: In HSE06's charge +2 every held start rebonded, so that the defect left the site at which it was made, or spread into the glass. A level to a charge that stayed includes that rearrangement, which needn't be undone when the carrier returns. With the passivant: In r²SCAN charge +1 lies 0.73 eV lower, by its relaxation alone, once the defect has moved to a site nearby, which isn't counted here. With the passivant: In HSE06's charge +2 one of the stack's own H atoms has left its bond (Ga149–H155), which makes another defect. Its energy and levels include that reaction.", "HSE06": 2.28, "HISS": 2.29, "r²SCAN": 2.35}, {"member": "a dangling bond on Ga, backed by three N, at H156, 0.6 Å into the Al₀.₂₅Ga₀.₇₅N from interface 1, the metal face, (0001), of Al₀.₂₅Ga₀.₇₅N under SiO₂", "note": "At mid-gap HSE06 has the charge +1 when bare, and 0 with the passivant. At the valence edge the capped site is only metastable, as HSE06 puts it 3.10 eV over the bare defect and a separate proton. The energies given are the capped site's, and no form with the H as a proton beside the bare defect is counted.", "HSE06": 2.11, "HISS": 2.18, "r²SCAN": 2.45}, {"member": "a dangling bond on N, backed by three Ga, at H173, 1.1 Å into the Al₀.₂₅Ga₀.₇₅N from interface 2, the N face, (000-1), of Al₀.₂₅Ga₀.₇₅N under SiO₂", "HSE06": 4.96, "HISS": 5.0, "r²SCAN": 4.88}, {"member": "a dangling bond on N, backed by three Ga, at H176, 1.1 Å into the Al₀.₂₅Ga₀.₇₅N from interface 2, the N face, (000-1), of Al₀.₂₅Ga₀.₇₅N under SiO₂", "note": "Bare: In HSE06's charge +1 every held start rebonded, so that the defect left the site at which it was made, or spread into the glass. A level to a charge that stayed includes that rearrangement, which needn't be undone when the carrier returns. Bare: In charge +1 the atoms ended in different forms in HSE06 and r²SCAN, so part of their difference is one of structure. ", "HSE06": 4.64, "HISS": 4.68, "r²SCAN": 4.57}, {"member": "a dangling bond on N, backed by two Al and one Ga, at H174, 1.0 Å into the Al₀.₂₅Ga₀.₇₅N from interface 2, the N face, (000-1), of Al₀.₂₅Ga₀.₇₅N under SiO₂", "note": "At mid-gap HSE06 has the charge −1 when bare, and 0 with the passivant.", "HSE06": 4.75, "HISS": 4.79, "r²SCAN": 4.59}, {"member": "a dangling bond on N, backed by two Ga and one Al, at H175, 1.1 Å into the Al₀.₂₅Ga₀.₇₅N from interface 2, the N face, (000-1), of Al₀.₂₅Ga₀.₇₅N under SiO₂", "note": "At mid-gap HSE06 has the charge −1 when bare, and 0 with the passivant.", "HSE06": 4.85, "HISS": 4.9, "r²SCAN": 4.69}], "agreement": {"margin": 0.05, "all methods": {"on_each_member's_sign": {"agree": 6, "disagree": 0}, "on_each_pair's_order": {"agree": 13, "disagree": 1, "too_close_to_tell": 1}}, "HISS against HSE06": {"on_each_member's_sign": {"agree": 6, "disagree": 0}, "on_each_pair's_order": {"agree": 15, "disagree": 0}, "mean_difference": 0.0417, "mean_absolute_difference_as_percent_of_the_mean_size": 1.1, "mean_absolute_difference_in_changes_between_members_as_percent_of_their_mean_size": 1.5}, "r²SCAN against HSE06": {"on_each_member's_sign": {"agree": 6, "disagree": 0}, "on_each_pair's_order": {"agree": 13, "disagree": 1, "too_close_to_tell": 1}, "mean_difference": -0.01, "mean_absolute_difference_as_percent_of_the_mean_size": 3.7, "mean_absolute_difference_in_changes_between_members_as_percent_of_their_mean_size": 14.5}}}, {"quantity": "the energy that passivation takes up, in eV, with atoms exchanged with their elements and the Fermi level at mid-gap in Al₀.₂₅Ga₀.₇₅N", "methods_and_checks": ["Plane-wave PAW DFT, with waves that fade out about a cutoff of 510 eV and end at 561, the one k-point (¼, ¼, ¼) and 0.01 eV of Gaussian smearing. The meta-GGA r²SCAN and the screened hybrid HSE06 each relaxed all the atoms, at a fixed lattice. The learned potential PET-MAD proposed the forms. Each defect is in its lowest held charge, and a group such as OH is whole unless a note says otherwise. A layer's band edges are calculated apart, in the same functional on a k-mesh, and lined up by the potential at its inner atoms. They are the bulk material's, and lack a thin layer's confinement, though a monolayer's are those of the lone sheet. A crystal's have r²SCAN's shift from spin–orbit coupling, which nothing else has, and a glass's lie in the tails of its bands. Against 10 measured activation energies of H₂'s reaction with dangling bonds and of the H's loss, with zero-point terms, HSE06 was 0.35 eV off on average (16% of their size). That missed our marks, but beat predicting no change between like cases. The others' mean misses were: HISS 0.36 eV (17%), r²SCAN 0.39 eV (18%). At the Si and Ge of a channel, its barriers counted from H₂ in the gas were on average 0.33 eV too low (21%), and its energies to free an H atom 0.48 eV too high (18%). Some of the measured barriers count from H₂ dissolved in the oxide, which could move that first error by 0.1 eV (6%) either way. Those are all in Si, SiGe, SiC or SiO₂, and no other material's, passivant's or step's energy was checked. r²SCAN's anharmonic X–H stretches were on average 2.6% from 12 measured ones, some of them on free surfaces. That failed our check, as it did no better between like cases than predicting no change. Against 10 measured levels of dangling bonds at Si and SiC under SiO₂, HSE06 was 0.58 eV off on average (28% of the gap). That failed our check, as it did no better between like cases than predicting no change. On Si its +1/0 levels were on average 0.31 eV too low (28%), and its 0/−1 levels 0.13 eV too high (12%). On SiC those of a C adatom over a second-layer C, which may not be the measured centre, were 2.01 eV too high (62%). On the hollow site, which was tried afterwards, its +1/0 level was 0.43 eV too low (13%), and its 0/−1 level 0.92 eV too high (28%). Against 46 measured levels of main-group defects in bulk crystals, placed in the middle of such stacks' channels, HSE06 gave a value for 43, and was 0.13 eV off on average (7% of the gap). That missed our marks, but beat predicting no change between like cases. Against 24 measured levels of transition metals placed likewise, HSE06 was 0.18 eV off on average (13% of the gap). That passed our check. Against 9 measured levels in insulators, which are less surely assigned, HSE06 gave a value for 7, and was 0.54 eV off on average (8% of the insulator's calculated gap), mostly too low. That missed our marks, but beat predicting no change between like cases. Against 36 measured valence offsets at insulators, HSE06 was 0.73 eV off on average (36% of their size), mostly too low. That missed our marks, but beat predicting no change between like cases. HSE06's isotropic hyperfine couplings were a median of 22% from 9 measured ones. That missed our marks, but beat predicting no change between like cases. For SiO₂ on the polar faces of Al₀.₂₅Ga₀.₇₅N, the HSE06 barrier for holes from Al₀.₂₅Ga₀.₇₅N into amorphous SiO₂, at its (0001) face, is 2.27 eV (70%) under one laboratory's measurement."], "members": [{"member": "a dangling bond on Ga, backed by three N, at H155, 0.5 Å into the Al₀.₂₅Ga₀.₇₅N from interface 1, the metal face, (0001), of Al₀.₂₅Ga₀.₇₅N under SiO₂", "note": "At mid-gap HSE06 has the charge +1 when bare, and +2 with the passivant. In HSE06's charge +2 the passivant has left the defect's own atoms, and bonds to N135. With the passivant: In HSE06's charge +2 every held start rebonded, so that the defect left the site at which it was made, or spread into the glass. A level to a charge that stayed includes that rearrangement, which needn't be undone when the carrier returns. With the passivant: In r²SCAN charge +1 lies 0.73 eV lower, by its relaxation alone, once the defect has moved to a site nearby, which isn't counted here. With the passivant: In HSE06's charge +2 one of the stack's own H atoms has left its bond (Ga149–H155), which makes another defect. Its energy and levels include that reaction.", "HSE06": -0.02, "HISS": -0.03, "r²SCAN": -0.02}, {"member": "a dangling bond on Ga, backed by three N, at H156, 0.6 Å into the Al₀.₂₅Ga₀.₇₅N from interface 1, the metal face, (0001), of Al₀.₂₅Ga₀.₇₅N under SiO₂", "note": "At mid-gap HSE06 has the charge +1 when bare, and 0 with the passivant. At the valence edge the capped site is only metastable, as HSE06 puts it 3.10 eV over the bare defect and a separate proton. The energies given are the capped site's, and no form with the H as a proton beside the bare defect is counted.", "HSE06": 0.15, "HISS": 0.08, "r²SCAN": -0.12}, {"member": "a dangling bond on N, backed by three Ga, at H173, 1.1 Å into the Al₀.₂₅Ga₀.₇₅N from interface 2, the N face, (000-1), of Al₀.₂₅Ga₀.₇₅N under SiO₂", "HSE06": -2.7, "HISS": -2.73, "r²SCAN": -2.54}, {"member": "a dangling bond on N, backed by three Ga, at H176, 1.1 Å into the Al₀.₂₅Ga₀.₇₅N from interface 2, the N face, (000-1), of Al₀.₂₅Ga₀.₇₅N under SiO₂", "note": "Bare: In HSE06's charge +1 every held start rebonded, so that the defect left the site at which it was made, or spread into the glass. A level to a charge that stayed includes that rearrangement, which needn't be undone when the carrier returns. Bare: In charge +1 the atoms ended in different forms in HSE06 and r²SCAN, so part of their difference is one of structure. ", "HSE06": -2.38, "HISS": -2.41, "r²SCAN": -2.23}, {"member": "a dangling bond on N, backed by two Al and one Ga, at H174, 1.0 Å into the Al₀.₂₅Ga₀.₇₅N from interface 2, the N face, (000-1), of Al₀.₂₅Ga₀.₇₅N under SiO₂", "note": "At mid-gap HSE06 has the charge −1 when bare, and 0 with the passivant.", "HSE06": -2.48, "HISS": -2.53, "r²SCAN": -2.25}, {"member": "a dangling bond on N, backed by two Ga and one Al, at H175, 1.1 Å into the Al₀.₂₅Ga₀.₇₅N from interface 2, the N face, (000-1), of Al₀.₂₅Ga₀.₇₅N under SiO₂", "note": "At mid-gap HSE06 has the charge −1 when bare, and 0 with the passivant.", "HSE06": -2.59, "HISS": -2.63, "r²SCAN": -2.36}], "agreement": {"margin": 0.05, "all methods": {"on_each_member's_sign": {"agree": 4, "disagree": 1, "too_close_to_tell": 1}, "on_each_pair's_order": {"agree": 13, "disagree": 1, "too_close_to_tell": 1}}, "HISS against HSE06": {"on_each_member's_sign": {"agree": 5, "disagree": 0, "too_close_to_tell": 1}, "on_each_pair's_order": {"agree": 15, "disagree": 0}, "mean_difference": -0.0383, "mean_absolute_difference_as_percent_of_the_mean_size": 2.2, "mean_absolute_difference_in_changes_between_members_as_percent_of_their_mean_size": 1.7}, "r²SCAN against HSE06": {"on_each_member's_sign": {"agree": 4, "disagree": 1, "too_close_to_tell": 1}, "on_each_pair's_order": {"agree": 13, "disagree": 1, "too_close_to_tell": 1}, "mean_difference": 0.0833, "mean_absolute_difference_as_percent_of_the_mean_size": 10.1, "mean_absolute_difference_in_changes_between_members_as_percent_of_their_mean_size": 14.5}}}]}